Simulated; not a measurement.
{"formula": "Ba3ZnGa2", "space_group": "Cmmm", "property": "optical response and colour of a metal", "method": {"name": "r²SCAN", "program": "dft", "known_error": "In our tests on 21 metals, its reflectance near 633 nm missed the measured one by 4 percentage points in the median, but by 19 to 28 in copper, TiN and AuAl₂, and in an earlier test by 38 in VN."}, "notes": ["The spectrum is that of independent particles, without local fields or spin–orbit coupling. The free electrons' damping isn't calculated, but taken as 0.1 eV. The transitions between bands are smeared by 0.1 eV, and their lifetimes, which would smooth peaks and dips, are left out.", "A reflectance is a flat surface's at normal incidence, and the colour is that of its mirror reflection in daylight. They and ε are means over polarisations. The film is free-standing and has that mean ε, and the sunlight is AM1.5G. The sphere is far smaller than the wavelength, and a value for a range is a mean over photon energy.", "The lowest plasmon is taken as the first energy at which ε₁ rises through zero with an ε₂ under 2, or under 5 if that zero is sharp. The strongest peak of energy loss can lie far higher. Over 8 eV ε₁ often grazes zero, so the plasmon can be many eV wide, and another zero could have counted. Its energy hasn't been tested against measurement."], "values": {"unscreened_plasma_energy_of_free_electrons_eV": 4.02, "least_unscreened_plasma_energy_over_polarisations_eV": 3.46, "polarisation_of_plasmon_and_onset": "along c", "lowest_plasmon_eV": 8.87, "interband_onset_eV": null, "reflectance_percent": {"450 nm": 65, "550 nm": 66, "633 nm": 67, "650 nm": 66}, "permittivity_at_633_nm": {"ε1": -11, "ε2": 14}, "interband_ε2": {"0.5 eV": 69, "0.75 eV": 43, "1 eV": 29, "1.25 eV": 20, "1.5 eV": 20, "2 eV": 13, "3 eV": 3.7, "5 eV": 3.4}, "plasmonic_quality_−ε1/ε2_at_633_nm": 0.75, "colour_CIELAB": {"L*": 85, "a*": 0, "b*": 2, "C*": 2}, "sunlight_absorbed_by_an_opaque_piece_percent": 33, "daylight_through_a_10_nm_film_percent": 35, "width_of_hyperbolic_range_eV": 0.0, "absorption_of_a_small_sphere_in_water_um2_per_um3": {"400 to 700 nm": 34, "700 to 1350 nm": 6.0}, "mean_interband_ε2_from_800_to_2500_nm": 33}, "structure": {"cell": {"a": 5.756, "b": 17.287, "c": 4.085}, "sites": [["Ba", "2a", 0, 0, 0], ["Ba", "4i", 0, 0.3333, 0], ["Zn", "2c", 0.5, 0, 0.5], ["Ga", "4j", 0, 0.1684, 0.5]], "relaxed_in": "r²SCAN", "starting_structure": "a guess, made by putting other elements into a known structure and scaling its cell"}, "ground_state": {"method": "r²SCAN", "program": "dft", "energy_above_hull_meV_per_atom": 103, "magnetic_order": "none"}, "notes_on_the_results": {"notes": ["The free electrons' plasma energy is 4.02 eV (4.1 along a, 3.5 along b and 4.4 along c). The plasmon is given for light polarised along c, where the crystal conducts best. That polarisation's ε₁ first rises through zero at 4.18 eV, but with an ε₂ of 4.9 that is too damped to count as a plasmon. With such a loss a zero counts only if its width is under a fifth of its energy, and this one's width is 3.68 eV. The lowest zero that is sharp, or has little loss, is the plasmon at 8.87 eV.", "Up to 8 eV, the mean ε₂ of the transitions between bands has a local peak of 6.2 at 4.5 eV. For light polarised along c, the ε₂ of the transitions between bands is already over 1 at 0.3 eV, the lowest energy that is looked at, so no onset is given. A clear window, in which it stays under 1 just above the plasmon, is looked for only where the plasmon lies under 5 eV.", "Between 0.5 and 5 eV, a small sphere of it in water absorbs with its most prominent peak at 3.23 eV, where its cross-section for each volume is 107 μm² per μm³ and ε is −2.6 + 2.7i for the polarisation that absorbs most. By 5 eV that cross-section has risen further, to 138. The sphere's plasmon needs ε₁ near −3.5 and a small ε₂.", "From 4.03 eV to 4.18 eV, ε₁ is negative for one polarisation and positive for another, and that is the widest of several such stretches. But to count as hyperbolic it has to be larger in size than ε₂ in both, and no such range is 0.05 eV wide. Within that stretch it comes nearest at 4.09 eV, where ε is 0.24 + 3.9i along a, −0.20 + 4.7i along b and −0.25 + 4.8i along c."]}, "run_times": {"this_property": ["r²SCAN single point with independent-particle optics (6 atoms, 288 k-points, 106 bands, k·p interpolation between the k-points): 79 s on 4 vCPUs (AMD EPYC)."]}}